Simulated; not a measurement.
{"material": "amorphous SiO₂/largely crystalline HfO₂ with an oxide layer of 75% Y and 25% Mo", "family": "dipole layers between amorphous silica and largely crystalline hafnia", "design": {"dopant": "Y", "codopant": "Mo", "share": 25}, "added_cations_1e14_per_cm2": {"Mo": 1.81, "Y": 5.44}, "method": "Learned potentials made this structure. NEP89 quenched the two films, and PET-MAD relaxed them, and then, with every mass set to 25 u, melted the middle of the stack at 5000 K, held it at 3200 K for 4.5 ps, cooled it to 1400 K in 9 ps and then to 100 K, and relaxed it. r²SCAN at 500 eV (PAW, Γ point, dipole correction) then relaxed it for up to 12 steps, towards 0.12 eV/Å. Atoms tagged 0 stayed where the potentials put them, and those tagged 2 moved as one body. The undoped stacks' and crystalline oxides' values were calculated beforehand in the DFT code, with the same PAW files. A threshold shift is the vacuum step of a blank, which is the same stack with a layer of HfO₂, less this stack's.", "check_against_measurements": "This method missed its check: for six elements, differences between mean shifts were 0.32 V off, where 0.25 was allowed and predicting no change gives 0.44. That supports a large change's direction, and not its size. The other quantities are unchecked. No measured shift was compared for Mo. Measured with Y alone, in other stacks: −0.14 V for 0.1 nm of its oxide, and −0.22 V for 0.7 nm (Zheng et al., IEEE Transactions on Electron Devices, 2022).", "limits": "There is no silicon channel, gate metal or fixed charge, and the layer was put at the interface by hand. The potentials have no explicit long-range electrostatics. PET-MAD's energies favour large dipoles more than r²SCAN's do, so it probably exaggerates differences between layers. The slab's free faces can set its gap. The melt's height is fixed by an assumed volume for each oxide, which the added thickness mostly repeats.", "note": "This is one small glass. Its step scatters from glass to glass by 0.6 to 1.2 V, depending on the layer, so only the mean of many is a prediction. A state's shares are as the DFT code divides it among the atoms, and another division would give other shares.", "zero_of_the_shifts": "The blank only adds HfO₂ to HfO₂, which should shift nothing, yet its vacuum step lies 0.26 ± 0.05 V from that of the stack with no layer, for an unknown cause. So the zero of these shifts is unsure by about that much, and those from the blank were mostly more negative than the measured ones.", "threshold_shift_of_all_cells_V": {"mean": -0.419, "standard_error": 0.08, "cells": 128, "mean_from_the_stack_with_no_layer": -0.154}, "r2SCAN": {"vacuum_step_hafnia_less_silica_eV": -0.377, "slab_gap_eV": 3.065, "highest_filled_state_shares": {"O": 0.93, "Si": 0.0, "Hf": 0.06, "Mo": 0.01, "Y": 0.0}, "lowest_empty_state_shares": {"O": 0.38, "Si": 0.0, "Hf": 0.05, "Mo": 0.55, "Y": 0.02}, "threshold_shift_V": -1.481, "largest_force_left_eV_per_angstrom": 0.075, "dopants": {"Mo": {"effective_coordination_number": 4.11, "oxygen_bond_angstrom": 1.787, "share_of_its_oxygens_on_Si": 0.11, "share_of_its_oxygens_on_Hf": 0.44}, "Y": {"effective_coordination_number": 5.46, "oxygen_bond_angstrom": 2.272, "share_of_its_oxygens_on_Si": 0.37, "share_of_its_oxygens_on_Hf": 0.56}}, "Si_O_Si_bridges": 43, "oxygens_on_one_Si": 10, "O_O_bonds": 0}, "structure_from_the_learned_potentials": {"cell_angstrom": [10.5, 10.5, 30.0], "elements": "O O Si O Si O O O O O Si Si O O O O O O O Si O O Si O O O O O Si O O O O Si O Si O Si O O Si O O O Si O O O Si O Si Si Si Si Si O O O O O O O O O Si Si Si Si O Si O Si Hf O O O Hf Hf O O O O O O Hf Hf O O O O O O O O O O O O O O O Hf Hf O O Hf Hf O O Hf Hf O O O Hf O O Hf Hf Hf O Hf O O O O O Hf O O Hf Hf O Hf O O O O Hf Hf O O Hf Hf O O O O O Mo O Y O Y O O O Y O Y O O O Y O Y Mo", "tags": "00010011011110000011101100110101000001010110010010111111110011111000000011221221212122212111122122222211211112222122112211212112221121111212111211111111111111111111111", "positions_angstrom": [[3.497, 2.172, 6.481], [4.709, 10.22, 8.808], [0.591, 2.062, 8.843], [7.506, 2.636, 9.414], [2.102, 1.363, 6.491], [1.678, 7.81, 5.383], [1.044, 2.003, 10.367], [2.993, 3.538, 11.639], [9.574, 1.588, 8.499], [8.479, 0.68, 10.84], [6.992, 4.042, 9.978], [9.645, 5.047, 11.671], [5.645, 3.955, 10.904], [1.025, 2.388, 5.826], [9.637, 4.157, 6.574], [4.038, 8.484, 6.035], [7.383, 0.137, 8.45], [5.687, 0.768, 6.641], [4.718, 7.683, 11.06], [4.217, 4.578, 11.355], [10.196, 6.21, 10.571], [10.448, 8.305, 9.116], [4.646, 0.992, 9.84], [8.238, 4.604, 10.933], [1.365, 6.654, 7.764], [8.922, 6.267, 8.195], [8.046, 7.753, 10.21], [2.28, 7.744, 10.077], [2.509, 8.99, 6.141], [9.198, 8.468, 12.459], [2.26, 10.498, 5.616], [3.396, 0.789, 10.891], [4.19, 7.248, 8.412], [8.236, 1.189, 9.318], [9.948, 6.637, 5.848], [6.011, 10.142, 7.782], [7.526, 5.428, 6.154], [3.783, 7.048, 9.934], [5.747, 3.474, 6.556], [6.82, 7.005, 12.455], [4.978, 2.168, 7.096], [9.836, 5.802, 13.066], [0.273, 3.863, 11.817], [4.911, 2.234, 8.739], [9.001, 5.64, 6.703], [6.823, 9.462, 11.99], [5.216, 6.1, 6.516], [1.629, 1.094, 8.04], [1.511, 2.857, 11.651], [0.963, 3.523, 8.203], [5.185, 7.082, 12.537], [9.341, 7.13, 9.476], [7.124, 0.578, 11.762], [2.789, 0.402, 12.384], [7.797, 8.143, 11.801], [3.613, 5.466, 10.137], [4.493, 5.592, 12.6], [1.68, 1.671, 12.822], [6.573, 4.87, 8.609], [2.074, 9.091, 7.694], [6.979, 1.195, 13.197], [5.915, 1.053, 10.8], [8.03, 10.115, 15.172], [3.807, 0.312, 13.63], [8.306, 1.176, 15.57], [6.244, 4.941, 7.002], [4.938, 7.596, 7.044], [1.471, 7.997, 8.689], [6.199, 8.6, 7.316], [1.042, 6.544, 6.165], [1.518, 5.007, 5.881], [0.704, 3.779, 6.601], [9.678, 4.078, 20.305], [6.969, 4.476, 13.865], [6.33, 6.488, 22.802], [9.83, 3.965, 22.612], [4.236, 1.277, 19.14], [8.08, 5.372, 23.094], [8.076, 9.252, 24.547], [8.354, 10.416, 20.926], [6.33, 3.963, 22.61], [8.046, 5.209, 21.094], [2.83, 6.487, 22.803], [4.589, 5.4, 21.043], [4.579, 5.373, 23.094], [1.078, 0.125, 23.079], [8.083, 6.813, 24.614], [10.134, 9.792, 18.585], [9.829, 1.244, 22.794], [1.925, 9.556, 12.488], [3.018, 7.428, 19.327], [5.951, 0.427, 18.454], [2.289, 2.537, 19.355], [4.577, 9.252, 24.551], [4.58, 6.812, 24.617], [9.716, 5.098, 18.695], [6.327, 9.216, 22.598], [4.578, 3.999, 24.563], [9.83, 6.49, 22.792], [4.578, 1.557, 24.608], [9.83, 9.219, 22.596], [6.33, 7.962, 24.184], [0.838, 1.632, 15.064], [6.469, 5.858, 19.249], [2.83, 9.213, 22.597], [6.288, 4.204, 20.449], [9.536, 9.295, 16.582], [8.366, 7.706, 19.991], [8.896, 0.898, 17.064], [1.079, 5.373, 23.092], [9.83, 7.96, 24.179], [1.08, 3.999, 24.564], [1.079, 1.556, 24.61], [1.026, 8.011, 20.734], [2.83, 7.962, 24.184], [2.829, 1.24, 22.792], [4.717, 2.907, 20.252], [5.756, 9.035, 17.685], [9.83, 2.706, 24.192], [6.329, 2.705, 24.19], [0.674, 10.093, 15.464], [2.696, 9.148, 20.472], [8.078, 3.998, 24.566], [10.049, 2.177, 19.674], [2.828, 3.963, 22.609], [4.205, 0.109, 20.903], [9.461, 1.942, 14.708], [4.578, 0.124, 23.078], [1.075, 6.812, 24.614], [6.329, 1.24, 22.796], [9.848, 8.956, 20.522], [0.943, 0.972, 18.968], [8.079, 1.557, 24.612], [2.946, 4.173, 20.467], [2.206, 5.489, 16.548], [1.606, 3.452, 15.247], [1.067, 4.781, 20.905], [1.078, 9.251, 24.55], [2.443, 3.449, 17.228], [8.079, 0.126, 23.079], [3.142, 4.921, 18.629], [4.012, 2.38, 17.346], [6.562, 7.307, 20.604], [2.829, 2.706, 24.188], [1.576, 7.251, 14.052], [7.651, 3.07, 19.658], [4.707, 8.078, 13.693], [7.058, 2.224, 15.74], [5.42, 8.467, 19.617], [3.13, 6.748, 17.69], [9.038, 4.665, 15.848], [8.05, 1.05, 19.142], [2.286, 8.04, 16.827], [0.662, 7.771, 12.22], [9.818, 7.352, 16.381], [1.14, 1.791, 17.08], [4.788, 7.102, 17.23], [2.774, 8.899, 14.803], [2.739, 10.364, 18.776], [0.456, 5.748, 15.144], [1.088, 0.033, 20.856], [6.522, 5.06, 16.577], [4.808, 9.573, 16.03], [5.87, 10.03, 14.195], [7.635, 8.558, 17.39], [8.262, 6.281, 17.758], [7.398, 4.071, 15.442]]}, "structure_after_r2SCAN": {"cell_angstrom": [10.5, 10.5, 30.0], "elements": "O O Si O Si O O O O O Si Si O O O O O O O Si O O Si O O O O O Si O O O O Si O Si O Si O O Si O O O Si O O O Si O Si Si Si Si Si O O O O O O O O O Si Si Si Si O Si O Si Hf O O O Hf Hf O O O O O O Hf Hf O O O O O O O O O O O O O O O Hf Hf O O Hf Hf O O Hf Hf O O O Hf O O Hf Hf Hf O Hf O O O O O Hf O O Hf Hf O Hf O O O O Hf Hf O O Hf Hf O O O O O Mo O Y O Y O O O Y O Y O O O Y O Y Mo", "tags": "00010011011110000011101100110101000001010110010010111111110011111000000011221221212122212111122122222211211112222122112211212112221121111212111211111111111111111111111", "positions_angstrom": [[3.497, 2.172, 6.481], [4.709, 10.22, 8.808], [0.591, 2.062, 8.843], [7.502, 2.63, 9.398], [2.102, 1.363, 6.491], [1.678, 7.81, 5.383], [1.049, 2.005, 10.356], [3.0, 3.532, 11.656], [9.574, 1.588, 8.499], [8.496, 0.684, 10.832], [6.996, 4.035, 9.97], [9.65, 5.042, 11.642], [5.65, 3.93, 10.89], [1.025, 2.388, 5.826], [9.637, 4.157, 6.574], [4.038, 8.484, 6.035], [7.383, 0.137, 8.45], [5.687, 0.768, 6.641], [4.743, 7.647, 11.036], [4.231, 4.56, 11.358], [10.21, 6.194, 10.533], [10.448, 8.305, 9.116], [4.658, 0.996, 9.828], [8.255, 4.61, 10.878], [1.365, 6.654, 7.764], [8.922, 6.267, 8.195], [8.05, 7.745, 10.197], [2.284, 7.713, 10.064], [2.509, 8.99, 6.141], [9.205, 8.472, 12.442], [2.26, 10.498, 5.616], [3.398, 0.828, 10.846], [4.19, 7.248, 8.412], [8.236, 1.189, 9.318], [9.948, 6.637, 5.848], [6.011, 10.142, 7.782], [7.526, 5.428, 6.154], [3.785, 7.023, 9.929], [5.747, 3.474, 6.556], [6.844, 6.991, 12.443], [4.978, 2.168, 7.096], [9.859, 5.816, 13.017], [0.283, 3.863, 11.787], [4.911, 2.234, 8.739], [9.001, 5.64, 6.703], [6.832, 9.452, 11.941], [5.216, 6.1, 6.516], [1.629, 1.094, 8.04], [1.518, 2.857, 11.638], [0.963, 3.523, 8.203], [5.211, 7.06, 12.518], [9.348, 7.127, 9.471], [7.138, 0.562, 11.739], [2.773, 0.38, 12.306], [7.809, 8.136, 11.791], [3.622, 5.441, 10.136], [4.532, 5.568, 12.598], [1.671, 1.633, 12.758], [6.573, 4.87, 8.609], [2.074, 9.091, 7.694], [6.98, 1.196, 13.162], [5.928, 1.037, 10.784], [8.009, 10.033, 14.963], [3.772, 0.289, 13.558], [8.329, 1.102, 15.3], [6.244, 4.941, 7.002], [4.938, 7.596, 7.044], [1.471, 7.997, 8.689], [6.199, 8.6, 7.316], [1.042, 6.544, 6.165], [1.518, 5.007, 5.881], [0.704, 3.779, 6.601], [9.85, 3.937, 20.013], [7.25, 4.306, 13.562], [6.501, 6.296, 22.496], [10.001, 3.773, 22.306], [4.4, 1.116, 18.85], [8.251, 5.18, 22.788], [8.247, 9.06, 24.242], [8.515, 10.253, 20.623], [6.501, 3.771, 22.304], [8.206, 5.073, 20.785], [3.001, 6.295, 22.497], [4.763, 5.215, 20.738], [4.75, 5.181, 22.788], [1.249, -0.067, 22.774], [8.254, 6.621, 24.308], [10.231, 9.705, 18.289], [10.0, 1.052, 22.488], [1.925, 9.538, 12.321], [3.305, 7.242, 19.107], [6.131, 0.291, 18.204], [2.476, 2.363, 19.081], [4.748, 9.06, 24.246], [4.751, 6.62, 24.311], [9.913, 4.965, 18.413], [6.498, 9.024, 22.292], [4.749, 3.807, 24.257], [10.001, 6.298, 22.486], [4.748, 1.365, 24.302], [10.001, 9.027, 22.29], [6.501, 7.77, 23.878], [0.805, 1.556, 14.882], [6.637, 5.701, 18.943], [3.001, 9.021, 22.292], [6.462, 4.035, 20.138], [9.591, 9.189, 16.32], [8.553, 7.534, 19.66], [9.065, 0.823, 16.737], [1.25, 5.181, 22.787], [10.001, 7.768, 23.873], [1.251, 3.807, 24.259], [1.25, 1.364, 24.304], [1.186, 7.847, 20.342], [3.001, 7.77, 23.879], [3.0, 1.048, 22.486], [4.898, 2.745, 19.93], [5.893, 8.898, 17.484], [10.001, 2.514, 23.886], [6.5, 2.513, 23.884], [0.73, 9.99, 15.201], [2.863, 8.971, 20.169], [8.249, 3.806, 24.26], [10.232, 2.044, 19.402], [2.999, 3.771, 22.303], [4.371, -0.052, 20.588], [9.445, 1.876, 14.394], [4.749, -0.068, 22.772], [1.246, 6.62, 24.308], [6.5, 1.048, 22.49], [10.01, 8.804, 20.208], [1.114, 0.822, 18.711], [8.25, 1.365, 24.306], [3.117, 3.995, 20.189], [2.52, 5.334, 16.206], [1.576, 3.371, 15.021], [1.239, 4.613, 20.617], [1.249, 9.059, 24.244], [2.606, 3.308, 16.953], [8.25, -0.066, 22.773], [3.239, 4.779, 18.363], [4.163, 2.243, 17.032], [6.772, 7.117, 20.339], [3.0, 2.514, 23.882], [1.692, 7.184, 13.891], [7.842, 2.929, 19.344], [4.725, 8.073, 13.645], [7.143, 2.186, 15.629], [5.643, 8.308, 19.384], [3.302, 6.591, 17.444], [9.217, 4.526, 15.664], [8.234, 0.908, 18.848], [2.319, 7.859, 16.697], [0.672, 7.767, 12.164], [9.951, 7.255, 16.148], [1.298, 1.659, 16.84], [4.923, 7.016, 16.921], [2.783, 8.858, 14.749], [2.896, 10.198, 18.481], [0.626, 5.65, 15.002], [1.245, -0.141, 20.566], [6.693, 5.084, 16.201], [4.802, 9.541, 15.946], [5.808, 10.038, 14.136], [7.755, 8.435, 17.122], [8.432, 6.154, 17.495], [7.579, 3.985, 15.187]]}, "run_times": ["melt and quench of 2 cells with the learned potential PET-MAD, 64 runs (167 atoms): 3,238 to 5,527 s each on 4 vCPUs (AMD EPYC, Intel Xeon).", "r²SCAN relaxation, 128 runs (167 atoms): 131 to 953 s each on 16 vCPUs (AMD EPYC, Intel Xeon).", "HSE06 single point, 4 runs (167 atoms): 482 to 805 s each on 16 vCPUs (AMD EPYC, Intel Xeon)."]}